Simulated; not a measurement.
{"formula": "Zn2Co3O8", "space_group": "P6_3mc", "property": "band gap and magnetic moments under pressure", "method": {"name": "r²SCAN+U (U = 2.3 eV on Co), from cells of slightly less and more volume with the shape and atoms relaxed, at 0 K", "program": "dft", "known_error": "In our tests of r²SCAN on nine mostly stiff crystals without moments, the gap's dE/d ln V was on average 1.0 eV from the measured one and its dE/dP 7 meV per GPa, though a soft crystal's error per GPa can be many times that, and those tests say nothing of a magnet's slopes."}, "notes": ["The remaining notes are on the crystal's structure and ground state.", "In our tests on oxides, the gap in r²SCAN with a U missed measured ones by 0.5 eV on average, and was about as often too wide as too narrow.", "r²SCAN+U can choose the wrong magnetic order, or give one to a crystal that really has none."], "caution": "The crystal's structure or ground state is in some doubt; see the notes after the results.", "values": {"gap_slope_with_pressure_meV_per_GPa": -12.1, "gap_slope_with_log_volume_eV": 2.11, "least_direct_gap_slope_with_log_volume_eV": 1.77, "log_moment_slope_with_log_volume": 0.76, "hydrostatic_bulk_modulus_GPa": 175}, "structure": {"cell": {"a": 5.645, "c": 9.215}, "sites": [["Zn", "2b", "1/3", "2/3", 0], ["Zn", "2b", "1/3", "2/3", 0.3956], ["Co", "6c", 0.1639, 0.8361, 0.6812], ["O", "2a", 0, 0, 0.0746], ["O", "2b", "1/3", "2/3", 0.7886], ["O", "6c", 0.1569, 0.8431, 0.2804], ["O", "6c", 0.4815, 0.5185, 0.5658]], "relaxed_in": "r²SCAN+U (U = 2.3 eV on Co)", "starting_structure": "a calculated one from the Materials Project"}, "ground_state": {"method": "r²SCAN+U", "program": "dft", "energy_above_hull_meV_per_atom": 112, "band_gap_eV": 1.34, "magnetic_order": "antiferromagnetic"}, "notes_on_the_results": {"notes": ["With 2% less and more volume (steps of 0.02 in ln V), and the shape and atoms relaxed, in the same magnetic order, the pressure changes by +3.64 and −3.34 GPa, which is a bulk modulus of 175 GPa. Each 1% of volume changes a by 0.24% and c by 0.52%.", "The r²SCAN+U gap changes by −44 meV when squeezed and by +41 meV when stretched, so dE/d ln V is 2.11 eV and dE/dP is −12.1 meV per GPa.", "The least direct gap changes by −36 meV when squeezed and by +34 meV when stretched, so its dE/d ln V is 1.77 eV and its dE/dP is −10.1 meV per GPa.", "The integral of the spin density's size, which is 0.29 μB per atom, changes by −1.48% when squeezed and by +1.56% when stretched, so d ln m/d ln V is 0.76.", "The remaining notes are on the crystal's structure and ground state.", "Learned potentials relaxed some other structures of this formula and put them higher, and DFT didn't calculate them, so one may still be lower."]}, "run_times": {"this_property": ["r²SCAN+U relaxation in a fixed cell, 6 runs (52 atoms, 90 k-points, spin-polarised): from 88 s (2 steps) to 3.2 min (5 steps) on 16 vCPUs (AMD EPYC), summing to 14 min.", "r²SCAN+U single point with band energies, 3 runs (52 atoms, 90 k-points, bands at 56 k-points, spin-polarised): 2.5 to 2.9 min each on 16 vCPUs (AMD EPYC), summing to 8.0 min.", "Together these used 5.9 vCPU-hours."]}}